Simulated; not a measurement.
{"formula": "Bi4SnSe7", "space_group": "P-3m1", "property": "electric field gradients and quadrupole couplings", "method": {"name": "r²SCAN+rVV10", "program": "dft", "known_error": "In our tests on 74 crystals, 83 quadrupole couplings of various elements lay typically 10% from the measured ones, and within 25% four times in five, though small ones can be far off."}, "notes": ["The gradients are for atoms at rest. Vzz is the tensor's principal value of largest size. A coupling is the size of eQVzz/h, for the isotope's tabulated quadrupole moment Q (Stone, IAEA, INDC(NDS)-0833, 2021, and for Bi arXiv:2503.19488). A site's number counts its element's sites in the structure's order. The gradients are calculated with harder PAW data than usual, which can change the gradients at elements other than Bi by about a tenth.", "Spin–orbit coupling is left out, which can move the gradients at and beside Bi and Sn. In our tests it moved some heavy elements' by next to nothing, and Bi's in Bi₂Se₃ by over half.", "The remaining notes are on the crystal's structure and ground state.", "Without spin–orbit coupling, the gap in r²SCAN+rVV10 of a compound of Pb, Bi or Po can be far wider than the real one, as it is in PbTe and Bi₂Te₃.", "With spin–orbit coupling a gap in r²SCAN+rVV10 is usually too narrow, so it needn't be nearer the real one than the gap without."], "values": {"sites": {"Bi1": {"Vzz_1e21_V_per_m2": -0.22, "asymmetry": 0.0, "Vzz_axis": "along c", "isotope": "209Bi", "quadrupole_coupling_size_MHz": 2.29, "highest_NQR_line_MHz": 0.382}, "Bi2": {"Vzz_1e21_V_per_m2": 1.46, "asymmetry": 0.0, "Vzz_axis": "along c", "isotope": "209Bi", "quadrupole_coupling_size_MHz": 14.9, "highest_NQR_line_MHz": 2.48}, "Sn": {"Vzz_1e21_V_per_m2": -0.008, "asymmetry": 0.0}, "Se1": {"Vzz_1e21_V_per_m2": 7.1, "asymmetry": 0.0}, "Se2": {"Vzz_1e21_V_per_m2": -4.23, "asymmetry": 0.0}, "Se3": {"Vzz_1e21_V_per_m2": -3.81, "asymmetry": 0.0}, "Se4": {"Vzz_1e21_V_per_m2": 5.4, "asymmetry": 0.0}}}, "structure": {"cell": {"a": 4.157, "c": 23.003}, "sites": [["Bi", "2d", "1/3", "2/3", 0.1612], ["Bi", "2d", "1/3", "2/3", 0.4162], ["Sn", "1a", 0, 0, 0], ["Se", "1b", 0, 0, 0.5], ["Se", "2c", 0, 0, 0.2281], ["Se", "2d", "1/3", "2/3", 0.6511], ["Se", "2d", "1/3", "2/3", 0.9236]], "relaxed_in": "r²SCAN+rVV10", "starting_structure": "a calculated one from the Alexandria database"}, "ground_state": {"method": "r²SCAN+rVV10", "program": "dft", "energy_above_hull_meV_per_atom": 6, "magnetic_order": "none"}, "notes_on_the_results": {"notes": ["By Löwdin's projections, Bi1's p orbital along the axis of Vzz holds 0.78 electrons, and the two across it 0.79 each on average; Bi2's p orbital along the axis of Vzz holds 0.77 electrons, and the two across it 0.78 each on average. These counts move charge from anions to cations, so they compare only between sites with like neighbours, and to about 0.03 electron. In our tests an imbalance of under 0.2 electron followed the gradient poorly."]}, "run_times": {"this_property": ["r²SCAN+rVV10 single point with electric field gradients (12 atoms, 144 k-points, 800 eV cutoff): 85 s on 4 vCPUs (AMD EPYC).", "r²SCAN+rVV10 single point (12 atoms, 144 k-points): 35 s on 4 vCPUs (AMD EPYC).", "Together these used 8.0 vCPU-minutes."]}}